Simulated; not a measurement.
{"formula": "Zn2TiO4", "space_group": "Imma", "property": "Seebeck coefficient against doping and temperature", "of": {"carriers": "electrons"}, "method": {"name": "Boltzmann equation at a constant relaxation time, on HSE06's bands with spin–orbit coupling, as our own script fitted them to its levels and r²SCAN's", "program": "The DFT code and BoltzTraP2 26.3.1", "known_error": "In our only tests with gaps over 1 eV in r²SCAN, on three oxides and TiCoSb, whose gaps reach 2.2 eV, it fell short of all 14 measured coefficients, typically by a third."}, "notes": ["BoltzTraP2 interpolated the bands from 132 k-points that symmetry leaves distinct, and misses further points near the edges by about 1 meV.", "Each mass is that of one parabolic band with as many electrons and the same conductivity or Seebeck coefficient.", "The values without an axis are for grains of all orientations side by side.", "While one sign of carrier conducts, the coefficient depends on how the relaxation time changes with energy, and not on its length. The second set of values has scattering in proportion to the density of states, which in doped crystals missed measurements by more, nearly always falling short, and sometimes had the wrong sign.", "Doping only moves the Fermi level in the static crystal's bands, which is crude at 10²¹ per cm³. Phonon drag and polarons are left out, and whether the crystal can be so doped or so heated isn't calculated.", "The remaining notes are on the crystal's structure and ground state.", "The gap in r²SCAN is typically 20 to 30% too narrow, by our tests."], "caution": "The crystal's structure or ground state is in some doubt; see the notes after the results.", "values": {"net_doping_per_cm3": [1e+18, 1e+19, 1e+20, 1e+21], "seebeck_coefficient_microvolt_per_K": {"300 K": [-501, -306, -134, -53], "600 K": [-611, -414, -228, -96], "900 K": [-681, -483, -291, -130]}, "seebeck_coefficient_with_scattering_by_density_of_states_microvolt_per_K": {"300 K": [-440, -246, -81, -9], "600 K": [-533, -336, -150, -29], "900 K": [-594, -396, -205, -58]}, "seebeck_coefficient_by_axis_microvolt_per_K": {"a": {"300 K": [-500, -305, -133, -48], "600 K": [-605, -408, -221, -81], "900 K": [-666, -468, -275, -106]}, "b": {"300 K": [-509, -314, -144, -64], "600 K": [-631, -434, -248, -116], "900 K": [-708, -510, -318, -154]}, "c": {"300 K": [-487, -291, -115, -10], "600 K": [-572, -375, -184, -36], "900 K": [-625, -427, -233, -66]}}, "conductivity_over_relaxation_time_1e18_per_ohm_m_s": {"300 K": [0.026, 0.26, 2.4, 17], "600 K": [0.022, 0.22, 2.1, 16], "900 K": [0.019, 0.19, 1.8, 15]}, "conductivity_over_relaxation_time_by_axis_1e18_per_ohm_m_s": {"a": {"300 K": [0.033, 0.33, 3.1, 21], "600 K": [0.028, 0.28, 2.6, 19], "900 K": [0.023, 0.23, 2.2, 16]}, "b": {"300 K": [0.03, 0.3, 2.9, 27], "600 K": [0.028, 0.28, 2.8, 26], "900 K": [0.027, 0.27, 2.7, 25]}, "c": {"300 K": [0.015, 0.14, 1.2, 4.3], "600 K": [0.01, 0.1, 0.9, 3.9], "900 K": [0.007, 0.069, 0.64, 3.3]}}, "fermi_level_above_the_conduction_band_bottom_eV": {"300 K": [-0.09, -0.02, 0.06, 0.24], "600 K": [-0.23, -0.11, 0.02, 0.22], "900 K": [-0.41, -0.23, -0.05, 0.19]}, "conductivity_mass_in_electron_masses": {"300 K": [1.1, 1.1, 1.2, 1.6], "600 K": [1.3, 1.3, 1.3, 1.7], "900 K": [1.5, 1.5, 1.5, 1.9]}, "seebeck_mass_in_electron_masses": {"300 K": [1.1, 1.1, 1.1, 1.8], "600 K": [1.2, 1.2, 1.3, 1.7], "900 K": [1.4, 1.4, 1.5, 1.7]}, "highest_power_factor_over_relaxation_time_1e10_W_per_m_K2_s": {"300 K": 4.9, "600 K": 15, "900 K": 26}, "doping_at_that_power_factor_per_cm3": {"300 K": 9e+20, "600 K": 7e+20, "900 K": 8e+20}, "seebeck_coefficient_at_that_power_factor_microvolt_per_K": {"300 K": -55, "600 K": -110, "900 K": -144}, "with_a_coefficient_of_at_least_100_microvolt_per_K": {"highest_power_factor_over_relaxation_time_1e10_W_per_m_K2_s": {"300 K": 4.4}, "doping_at_that_power_factor_per_cm3": {"300 K": 1e+20}, "seebeck_coefficient_at_that_power_factor_microvolt_per_K": {"300 K": -119}}, "gap_of_these_bands_eV": 3.16}, "structure": {"cell": {"a": 5.883, "b": 5.96, "c": 8.612}, "sites": [["Zn", "4c", 0.25, 0.25, 0.25], ["Zn", "4e", 0, 0.25, 0.6388], ["Ti", "4a", 0, 0, 0], ["O", "8h", 0, 0.0131, 0.2255], ["O", "8i", 0.2246, 0.25, 0.997]], "relaxed_in": "r²SCAN", "starting_structure": "a calculated one from the Materials Project"}, "ground_state": {"method": "r²SCAN", "program": "dft", "energy_above_hull_meV_per_atom": 31, "magnetic_order": "none"}, "notes_on_the_results": {"notes": ["The bands are r²SCAN's, corrected by a fit to HSE06's own levels at 38 k-points. Near the edges the fit misses a point that is left out of it by about 3 meV, on average.", "The bands have a gap of 3.16 eV, against a gap of 1.86 eV in r²SCAN with spin–orbit coupling.", "Within 0.3 eV of their bottom, the conduction bands have minima at Γ (one valley).", "The highest power factor is sought among the dopings of 10¹⁷ to 10²¹ per cm³ that give the coefficient the carriers' own sign, and leave the Fermi level within 0.5 eV of the gap. At 300 K its coefficient is under 100 μV/K in size, so the carriers' own conduction of heat would leave a poor thermoelectric.", "The remaining notes are on the crystal's structure and ground state.", "Another structure of this formula, a measured one (COD 1544334) in space group P4_322, lies 19 meV per atom below the crystal."]}, "run_times": {"this_property": ["r²SCAN+SOC single point with band energies, 5 runs (14 atoms, 72 k-points): from 7 s (bands at 8 k-points) to 17 s (bands at 63 k-points) on 16 vCPUs (AMD EPYC), summing to 64 s.", "Gaussian-process model of a hybrid's correction to the bands, 3 runs: 1 to 2 s each on 4 vCPUs (Intel Xeon), summing to 4 s.", "HSE06+SOC single point with band energies, 2 runs (14 atoms, 3×3×3 k-mesh, light settings): 58 s (bands at 12 k-points) and 72 s (bands at 18 k-points) on 16 vCPUs (AMD EPYC).", "BoltzTraP2, band interpolation and Boltzmann transport (14 atoms, 11 bands, 132 irreducible k-points): 6 s on 4 vCPUs (Intel Xeon).", "BoltzTraP2, band interpolation and search for valleys (14 atoms, 11 bands, 132 irreducible k-points): 2 s on 4 vCPUs (Intel Xeon).", "Together these used 53 vCPU-minutes."]}}